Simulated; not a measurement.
{"material": "amorphous Ta₇₄Nb₆Te₂₀ oxide", "family": "optical oxide films and glasses", "design": {"base": "Ta", "second": "Nb", "second_percent": 6, "third": "Te", "third_percent": 20, "fourth": null, "fourth_percent": 0}, "nominal_atomic_percent": {"Nb": 1.76, "O": 70.59, "Ta": 21.76, "Te": 5.88}, "method": "One cell of this glass, which learned potentials quenched from the melt and DFT then relaxed. One cell's values scatter about the glass's. Springs kept the hot anions from pairing. So fast a quench leaves more disorder than a real glass has, and the composition may really crystallise or unmix. VASP then calculated the cells in r²SCAN+rVV10 at one k-point, without spin. A cell counts as relaxed if no force is over 0.15 eV/Å. A learned potential proposes how the ions follow a strain or a field, and directions in which it slides are pinned. That can leave one cell's modulus a fifth too high. The moduli are Voigt's averages, an upper bound. Neighbours are counted within 1.32 times the cation's usual distance to its three nearest anions, and their means are over the cations. The mean bond length averages each kind of bond's median. The formation energy is from the elements' crystals and molecules, whose runs had their own cutoff and k-meshes, with no correction. The electrons' responses are plain r²SCAN's. The spectrum is of independent electrons on a finer mesh, with the empty bands raised by HSE06's shift. Tauc's line is fitted where α is 30,000 to 200,000 per cm, and no gap is given where it ends well below the cells' lowest transitions. The index is at 633 nm, from ε∞ in a finite field, with that spectrum's dispersion.", "check_against_measurements": {"summary": "Against measurements on dense films and bulk glasses of oxides and oxynitrides, this method's mean error, and its root-mean-square error in a change, were: density 1% low and 5% (45 cases); Young's modulus 18% low and 21% (29 cases); index 1% high and 3% (34 cases); dielectric constant κ 3% low and 37% (76 cases); Tauc gap 13% low and 23% (31 cases, and 1 with no value). Over amorphous materials of all sorts, they were 1% high and 2% for 50 bond lengths, and 1% high and 13% for 53 coordination numbers. No formation energy or thermal conductivity was compared.", "properties": {"density": {"bar": "met", "least_change_taken_as_resolved": "12%"}, "Young's modulus": {"bar": "missed, with an error in a change of 21% (23% among films), against a bar of 11% and 64% for predicting no change", "least_change_taken_as_resolved": "26%"}, "refractive index": {"bar": "missed, with an error in a change of 4.1% among films, against a bar of 3.5% and 19% for predicting no change", "least_change_taken_as_resolved": "7%"}, "dielectric constant κ": {"bar": "missed, with an error in a change of 37% (45% among films), against a bar of 15% and 90% for predicting no change", "least_change_taken_as_resolved": "57%"}, "Tauc gap": {"bar": "missed, with an error in a change of 23%, against a bar of 9% and 39% for predicting no change", "least_change_taken_as_resolved": "26%"}, "mean bond length": {"bar": "missed, with an error in a change of 2.7% among films, against a bar of 2% and 22% for predicting no change", "least_change_taken_as_resolved": "4%"}, "mean coordination number": {"bar": "missed, with an error in a change of 13% (15% among films), against a bar of 10% and 69% for predicting no change", "least_change_taken_as_resolved": "17%"}}}, "atoms_in_the_cell": {"Nb": 2, "O": 72, "Ta": 22, "Te": 6}, "density_g_per_cm3": 7.389, "youngs_modulus_gpa": 91.812, "mean_coordination": 5.467, "mean_bond_length_angstrom": 1.97, "formation_energy_ev_per_atom": -2.678, "bulk_modulus_gpa": 58.649, "shear_modulus_gpa": 37.048, "failures": [], "structure_from_the_learned_potential": {"cubic_cell_side_angstrom": 11.104, "positions_angstrom": {"Nb": [[0.187, 8.447, 3.845], [5.639, 8.365, 8.831]], "O": [[3.22, 1.738, 7.005], [0.117, 10.318, 3.23], [8.781, 1.329, 4.827], [4.891, 10.887, 4.085], [0.942, 7.688, 2.359], [0.136, 1.144, 9.581], [2.54, 1.303, 4.47], [5.106, 5.1, 3.588], [7.686, 1.624, 9.201], [1.287, 8.079, 5.274], [5.246, 8.204, 7.055], [4.208, 10.425, 6.534], [7.267, 9.982, 4.122], [4.868, 2.496, 0.571], [0.231, 9.166, 7.428], [7.923, 7.79, 0.833], [9.055, 9.601, 2.27], [7.08, 3.457, 2.269], [3.771, 7.641, 2.142], [9.699, 9.331, 5.198], [7.802, 6.145, 4.902], [2.82, 0.937, 10.427], [11.041, 1.476, 3.131], [3.413, 3.669, 5.413], [9.91, 7.201, 4.022], [10.762, 2.81, 0.797], [6.331, 0.162, 0.052], [4.372, 7.403, 9.912], [6.499, 3.392, 7.448], [1.935, 10.849, 8.252], [1.897, 2.312, 1.877], [2.664, 5.996, 3.827], [2.461, 9.846, 3.34], [0.902, 5.016, 1.961], [6.029, 9.425, 1.842], [9.732, 3.849, 3.244], [3.588, 4.891, 1.392], [1.921, 3.484, 10.285], [10.373, 6.855, 6.689], [8.444, 1.273, 2.381], [4.999, 8.465, 4.215], [10.507, 4.161, 9.5], [8.086, 6.437, 7.352], [9.208, 0.238, 0.209], [4.75, 2.483, 3.13], [9.59, 9.9, 9.374], [6.662, 0.09, 6.214], [6.933, 9.771, 8.977], [1.553, 3.751, 7.575], [2.138, 6.996, 0.079], [5.012, 1.331, 9.102], [6.811, 7.072, 9.498], [0.618, 6.045, 8.379], [0.715, 0.226, 1.041], [9.348, 0.094, 7.284], [9.192, 4.279, 6.97], [0.955, 3.474, 4.603], [4.178, 3.9, 8.659], [9.09, 5.137, 0.721], [7.232, 3.537, 4.97], [0.9, 9.148, 10.131], [2.683, 6.199, 6.531], [6.204, 5.326, 0.716], [5.497, 5.58, 6.226], [9.612, 7.09, 9.729], [3.604, 9.597, 0.548], [3.662, 0.391, 1.949], [2.443, 8.142, 8.356], [8.138, 4.891, 9.494], [4.299, 9.862, 9.28], [0.521, 1.192, 6.693], [7.516, 8.798, 6.237]], "Ta": [[1.178, 1.84, 10.937], [1.715, 0.447, 2.808], [1.257, 7.434, 7.133], [2.396, 6.284, 1.943], [7.815, 0.009, 9.989], [3.86, 5.417, 5.192], [9.741, 5.539, 8.216], [3.675, 0.201, 8.068], [11.076, 10.874, 8.068], [5.227, 4.092, 2.049], [8.841, 7.496, 5.708], [8.258, 2.806, 3.572], [0.464, 3.426, 2.786], [2.83, 8.472, 10.279], [7.603, 6.197, 10.989], [4.176, 9.395, 2.57], [4.49, 0.739, 0.255], [7.26, 4.877, 6.332], [1.696, 2.527, 6.151], [5.72, 9.532, 5.599], [9.886, 0.201, 1.976], [8.441, 10.824, 5.665]], "Te": [[9.24, 3.565, 10.768], [7.474, 8.58, 2.705], [10.267, 8.618, 10.654], [5.888, 3.064, 9.166], [2.465, 4.732, 8.963], [4.524, 1.552, 4.729]]}}, "structure_relaxed_by_dft": {"cubic_cell_side_angstrom": 11.099, "positions_angstrom": {"Nb": [[0.209, 8.469, 3.848], [5.661, 8.349, 8.827]], "O": [[3.193, 1.729, 7.012], [0.112, 10.324, 3.208], [8.811, 1.313, 4.847], [4.877, 10.902, 4.094], [0.955, 7.699, 2.366], [0.143, 1.144, 9.58], [2.534, 1.319, 4.471], [5.087, 5.043, 3.585], [7.655, 1.657, 9.163], [1.304, 8.108, 5.282], [5.232, 8.208, 7.048], [4.185, 10.416, 6.532], [7.268, 10.004, 4.122], [4.887, 2.433, 0.611], [0.228, 9.158, 7.449], [7.898, 7.791, 0.83], [9.031, 9.626, 2.231], [7.077, 3.456, 2.27], [3.754, 7.665, 2.11], [9.707, 9.346, 5.228], [7.826, 6.116, 4.892], [2.827, 0.95, 10.402], [11.046, 1.483, 3.121], [3.405, 3.658, 5.432], [9.901, 7.243, 4.012], [10.74, 2.8, 0.798], [6.359, 0.14, 11.092], [4.397, 7.415, 9.94], [6.478, 3.411, 7.46], [1.932, 10.827, 8.278], [1.891, 2.334, 1.858], [2.671, 5.999, 3.811], [2.452, 9.831, 3.367], [0.886, 5.035, 1.928], [6.029, 9.471, 1.852], [9.718, 3.845, 3.245], [3.585, 4.881, 1.377], [1.915, 3.502, 10.267], [10.39, 6.831, 6.681], [8.415, 1.256, 2.402], [5.0, 8.468, 4.197], [10.49, 4.144, 9.514], [8.089, 6.426, 7.341], [9.191, 0.318, 0.191], [4.713, 2.462, 3.14], [9.607, 9.862, 9.427], [6.643, 0.088, 6.231], [6.957, 9.738, 8.961], [1.551, 3.752, 7.579], [2.138, 6.992, 0.06], [5.008, 1.338, 9.116], [6.814, 7.029, 9.469], [0.625, 6.043, 8.395], [0.73, 0.233, 1.032], [9.296, 0.09, 7.362], [9.2, 4.269, 6.955], [0.954, 3.494, 4.589], [4.17, 3.885, 8.672], [9.067, 5.111, 0.717], [7.207, 3.494, 4.985], [0.899, 9.127, 10.14], [2.671, 6.188, 6.517], [6.185, 5.297, 0.702], [5.502, 5.59, 6.21], [9.6, 7.087, 9.713], [3.645, 9.635, 0.532], [3.623, 0.386, 1.95], [2.473, 8.126, 8.361], [8.137, 4.877, 9.487], [4.314, 9.869, 9.285], [0.513, 1.171, 6.68], [7.502, 8.784, 6.231]], "Ta": [[1.195, 1.859, 10.944], [1.725, 0.443, 2.803], [1.259, 7.439, 7.134], [2.393, 6.286, 1.918], [7.854, 0.024, 9.926], [3.864, 5.413, 5.175], [9.75, 5.519, 8.217], [3.673, 0.209, 8.073], [11.078, 10.886, 8.076], [5.215, 4.046, 2.022], [8.851, 7.489, 5.705], [8.247, 2.791, 3.578], [0.454, 3.443, 2.767], [2.845, 8.482, 10.269], [7.592, 6.188, 10.99], [4.172, 9.411, 2.583], [4.505, 0.673, 0.218], [7.263, 4.869, 6.321], [1.682, 2.542, 6.137], [5.705, 9.532, 5.61], [9.888, 0.232, 1.96], [8.439, 10.815, 5.699]], "Te": [[9.213, 3.544, 10.759], [7.468, 8.624, 2.706], [10.281, 8.571, 10.672], [5.889, 3.07, 9.173], [2.477, 4.744, 8.956], [4.517, 1.564, 4.744]]}}, "run_times": ["melt and quench on the learned potential PET-MAD-S 1.6 (with VASP's single points, to correct its pressure), 6 runs (102 atoms): 5,179 to 10,619 s each on 4 vCPUs (AMD EPYC, Intel Xeon).", "r²SCAN+rVV10 relaxation in VASP, 6 runs (102 atoms): 690 to 2,232 s each on 16 vCPUs (AMD EPYC, Intel Xeon).", "r²SCAN response to a field in VASP, 4 runs (102 atoms): 3,250 to 4,739 s each on 16 vCPUs (AMD EPYC).", "r²SCAN+rVV10 force constants in VASP, 4 runs (102 atoms): 599 to 800 s each on 16 vCPUs (AMD EPYC, Intel Xeon).", "r²SCAN+rVV10 elastic constants in VASP, 6 runs (102 atoms): 840 to 1,934 s each on 16 vCPUs (AMD EPYC, Intel Xeon).", "HSE06 levels in VASP, 4 runs (102 atoms): 297 to 362 s each on 16 vCPUs (AMD EPYC, Intel Xeon).", "r²SCAN optical spectrum in VASP, 4 runs (102 atoms): 599 to 1,015 s each on 16 vCPUs (AMD EPYC, Intel Xeon).", "r²SCAN response to a field in VASP (again, by damped steps, as the Born charges had missed their sum rule) (102 atoms): 4,655 s on 16 vCPUs (AMD EPYC)."]}